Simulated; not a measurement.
{"formula": "Rb4YPu3O12", "space_group": "I4/mmm", "property": "effective masses", "method": {"name": "r²SCAN without spin–orbit coupling or phonons, as the bare bands' conductivity masses, averaged over each edge's carriers at 300 K", "program": "The DFT code and BoltzTraP2 26.3.1"}, "notes": ["A carrier's mass is the harmonic mean over directions.", "The distance to the next band is the least at one k-point, among the states within 0.1 eV of the edge.", "A density-of-states mass is that of one band with both spins which would hold as many carriers.", "The moments are held in their order, which a real crystal may have lost at 300 K. Another order, even of nearly the same energy, can halve or double a heavy mass.", "The calculated cell is nearly 4 copies of a smaller one. That folds the bands, so the next band can be the same one, brought from another wavevector.", "In reality an actinide's 5f bands are much changed by spin–orbit coupling and by correlation, which are left out, so the figures for any edge that is made of them are only a rough guide.", "The remaining notes are on the crystal's structure and ground state.", "A partly filled 5f shell has several states in r²SCAN, and a calculation can end in one that is up to 0.1 eV per atom above the lowest, with another gap and another ranking of the magnetic orders. An order of the 5f electrons can distort a crystal far more here than it really does: in our tests it strained a cubic one by 3.5%.", "r²SCAN puts the filled 5f levels of plutonium too high and the empty ones too low, so the real gap may be much wider than r²SCAN's, as it was by 1.5 to 2 eV in our tests of three dioxides.", "The ground state's two gaps alone don't show whether spin–orbit coupling has inverted the bands.", "With spin–orbit coupling a gap in r²SCAN is usually too narrow, unless the bands are inverted, so it needn't be nearer the real one than the gap without.", "r²SCAN can choose the wrong magnetic order, or give one to a crystal that really has none."], "caution": "Some of these results are doubtful; see the notes after them.", "structure": {"cell": {"a": 8.605, "c": 8.596}, "sites": [["Rb", "8f", 0.25, 0.25, 0.25], ["Y", "2a", 0, 0, 0], ["Pu", "2b", 0, 0, 0.5], ["Pu", "4c", 0, 0.5, 0], ["O", "4d", 0, 0.5, 0.25], ["O", "4e", 0, 0, 0.2634], ["O", "8i", 0.268, 0, 0], ["O", "8j", 0.2676, 0.5, 0]], "relaxed_in": "r²SCAN", "starting_structure": "a calculated one from the Alexandria database"}, "values": {"electron_mass_mₑ": 13, "electron_masses_by_direction_mₑ": {"in the ab plane": 13, "along c": 15}, "electron_density_of_states_mass_mₑ": 17, "effective_density_of_conduction_states_at_300_K_per_cm3": 1.8e+21, "distance_to_the_next_conduction_band_of_its_spin_eV": 0.0, "distance_to_the_conduction_bottom_of_the_other_spin_eV": 0.04, "hole_mass_mₑ": 3.6, "hole_masses_by_direction_mₑ": {"in the ab plane": 9.6, "along c": 1.6}, "hole_density_of_states_mass_mₑ": 3.8, "effective_density_of_valence_states_at_300_K_per_cm3": 1.9e+20, "distance_to_the_next_valence_band_of_its_spin_eV": 0.32, "distance_to_the_valence_top_of_the_other_spin_eV": 1.42}, "ground_state": {"method": "r²SCAN", "program": "dft", "energy_above_hull_meV_per_atom": 38, "magnetic_order": "ferrimagnetic"}, "notes_on_the_results": {"notes": ["Spin–orbit coupling, which is left out, takes much of r²SCAN's gap, so the real masses may be far from these, and even several times lighter.", "The gap of these bands, 0.67 eV, is well under HSE06's, 2.07, so their edges may be other states than the real ones, or have other shapes.", "The remaining notes are on the crystal's structure and ground state.", "The crystal's relaxation began in space group Im-3m with 20 atoms in the primitive cell, and didn't keep that symmetry.", "The ground state's moments on plutonium are the spins alone, without the orbital moments that spin–orbit coupling brings. The real moments on plutonium, and their order, may be quite different, or they may vanish."], "on_the_method": {"known_error": "We have no test on magnets or on bands as narrow as its electrons' and holes', whose masses depend strongly on the functional, and whose real carriers often hop as small polarons."}}, "run_times": {"this_property": ["r²SCAN single point with band energies, 5 runs (20 atoms, 108 k-points, spin-polarised): from 31 s (bands at 27 k-points) to 2.2 min (bands at 320 k-points) on 16 vCPUs, summing to 6.6 min.", "BoltzTraP2, band interpolation and Boltzmann transport (20 atoms, 13 bands, 335 irreducible k-points): 5 s on 4 vCPUs (AMD EPYC).", "Together these used 1.8 vCPU-hours."]}}